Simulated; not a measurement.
{"material": "amorphous Si₆₅Zn₃₅ oxide", "nominal_atomic_percent": {"O": 62.26, "Si": 24.53, "Zn": 13.21}, "how_its_cells_were_made": "The learned potential PET-MAD-S 1.6 cooled 6 melts of about 98 atoms (starting temperature 3700 to 4300 K) at 81 to 95 K/ps, with its pressure corrected to DFT's, to 45% of their starting temperature, and then to 300 K in a few ps. VASP, in r²SCAN+rVV10 without spin, then relaxed each glass's atoms and volume at 0 K. Springs kept the hot anions from pairing. So fast a quench leaves more disorder than a real glass has, and the composition may really crystallise or unmix.", "cell": "Number 3 of 6. One cell's values scatter about the glass's.", "atoms_in_the_cell": {"O": 63, "Si": 25, "Zn": 13}, "structure": {"method": "A learned potential's quench, last relaxed in r²SCAN+rVV10 by our DFT code.", "cubic_cell_side_angstrom": 11.343, "positions_angstrom": {"O": [[0.53, 8.39, 7.03], [10.84, 10.52, 8.44], [0.67, 1.7, 0.41], [10.34, 2.97, 1.96], [7.52, 2.92, 8.83], [6.54, 6.29, 2.42], [6.11, 8.94, 2.43], [3.99, 2.07, 0.77], [9.71, 1.59, 9.18], [4.9, 5.8, 6.29], [10.73, 3.7, 6.51], [2.71, 0.5, 4.57], [3.13, 1.71, 7.39], [3.34, 4.48, 11.23], [4.46, 10.07, 5.23], [0.58, 5.62, 9.08], [7.57, 5.42, 6.45], [9.54, 4.36, 9.2], [0.55, 1.49, 7.78], [3.66, 9.79, 10.74], [0.11, 7.42, 4.63], [8.62, 2.73, 11.27], [5.11, 0.32, 3.17], [0.79, 9.91, 4.14], [4.95, 1.37, 5.5], [2.31, 0.34, 9.47], [1.1, 10.41, 0.06], [3.9, 7.34, 9.64], [7.33, 5.86, 11.21], [5.19, 3.1, 10.03], [3.31, 5.69, 2.24], [5.79, 8.45, 11.26], [11.15, 4.03, 11.04], [5.69, 4.14, 1.07], [9.46, 8.59, 5.88], [6.48, 10.94, 0.92], [8.12, 4.37, 1.93], [9.7, 0.67, 6.59], [8.12, 8.53, 9.17], [6.09, 5.17, 8.62], [6.94, 7.87, 4.57], [1.78, 10.69, 7.14], [8.61, 10.68, 3.77], [1.43, 4.02, 1.68], [6.48, 7.54, 7.32], [10.45, 11.22, 1.6], [10.33, 6.29, 6.72], [8.22, 8.86, 0.86], [7.25, 9.92, 6.94], [1.59, 9.12, 9.25], [2.1, 7.85, 3.03], [8.18, 1.74, 2.45], [1.66, 0.2, 2.28], [3.53, 3.64, 5.7], [11.0, 8.4, 2.21], [5.41, 3.0, 7.41], [5.51, 9.36, 8.88], [1.61, 6.36, 0.27], [4.56, 7.38, 3.79], [0.11, 1.09, 4.24], [2.47, 5.44, 7.38], [10.13, 6.54, 10.83], [2.68, 5.94, 4.81]], "Si": [[6.04, 3.55, 8.78], [4.67, 8.64, 10.09], [6.21, 5.94, 7.21], [2.01, 0.75, 7.94], [1.35, 0.08, 3.85], [6.9, 5.22, 1.24], [0.59, 0.21, 1.07], [3.15, 6.7, 3.47], [4.25, 2.42, 6.47], [3.4, 5.22, 6.08], [0.8, 9.65, 7.94], [6.94, 8.92, 8.21], [10.43, 0.7, 8.03], [10.71, 5.23, 10.06], [6.66, 9.32, 0.95], [4.32, 0.16, 4.58], [8.88, 2.89, 9.69], [2.4, 5.17, 1.02], [10.78, 7.68, 6.08], [0.27, 3.16, 0.95], [8.74, 2.95, 1.54], [2.21, 10.26, 10.25], [0.67, 8.42, 3.5], [6.06, 7.55, 3.26], [4.56, 3.42, 0.15]], "Zn": [[8.26, 7.4, 10.68], [8.18, 7.17, 5.82], [8.79, 10.44, 5.77], [9.2, 4.65, 7.05], [0.61, 5.0, 7.19], [7.03, 0.16, 2.88], [5.97, 9.19, 5.64], [11.01, 2.08, 5.76], [2.36, 6.35, 9.38], [9.8, 0.87, 3.19], [9.41, 9.62, 2.15], [4.87, 0.58, 1.24], [0.04, 7.29, 0.73]]}}, "density": {"method": "The volume that VASP's r²SCAN+rVV10 gave after the learned potential's quench.", "known_error": "It was 4% from the measured density (root mean square) in 45 oxide glasses and dense films.", "g_per_cm3": 2.91}, "thermal_conductivity": {"method": "Calculated by the harmonic theory of Allen and Feldman, in r²SCAN+rVV10 without spin, by our plane-wave PAW DFT code. That relaxed the cell's atoms again at its volume, to 0.003 eV/Å, and found its force constants by perturbation theory, at 500 eV and Γ. They were interpolated to 4×4×4 wavevectors, with the long-ranged forces of the Born charges. A mode's diffusivity sums its couplings to the others by the heat flux, and we gave that sum's delta function a Gaussian's standard deviation of 1.3 meV, which is four spacings of the lower half of the modes. The modes have Bose–Einstein statistics, and the structure is frozen at every temperature. Anharmonicity, the long free paths of sound waves, any electrons' heat and a film's interfaces are left out.", "known_error": "It usually reads low, and it failed its check on films. For about 55 bulk oxide glasses at room temperature, it gave a median 0.8 of the measured value, and 0.65 to 1.1 for eight in ten. About a quarter of those were measured as diffusivities, which we multiplied by our own heat capacities. For 19 oxide and nitride films the median was 0.8 too, but that range was 0.5 to 1.6, and it predicted the changes between one laboratory's films no better than assuming none. In–Zn and In–Ga–Zn oxides read 0.45 to 0.75, and no oxide of Hf or Zr could be checked. Other temperatures are nearly unchecked, and the cold values can be much lower still, as Si₃N₄'s was at 100 K.", "at_300_k_w_per_m_k": 0.722, "along_x_y_and_z_at_300_k_w_per_m_k": [0.793, 0.68, 0.693], "by_temperature_w_per_m_k": {"100 K": 0.403, "150 K": 0.53, "200 K": 0.616, "250 K": 0.677, "300 K": 0.722, "400 K": 0.785, "500 K": 0.824, "600 K": 0.85}}, "dielectric_response": {"method": "Perturbation theory in r²SCAN+rVV10 by our DFT code, on a shifted 2×2×2 mesh, with the ions' part from the harmonic modes at Γ. One soft mode can dominate that part in a cell.", "known_error": "These weren't themselves checked against measurements. In 356 oxide cells both constants were a median 2% above those of a method in VASP, whose static constant erred by about 25% against measured oxides. That one was 1.6 to 1.8 times too high for five of nine films with much La or Zr, and only 0.4 to 0.6 of the four highest measured constants, those of Nb₂O₅, SrTa₂O₆, LaLuO₃ and a bismuth borate.", "electronic_dielectric_constant": 2.44, "static_dielectric_constant": 5.42, "mean_born_charges_e": {"O": -1.68, "Si": 3.21, "Zn": 1.97}}, "run_times": ["r²SCAN+rVV10 relaxation, perturbation theory with a field and Allen–Feldman sums in our DFT code (101 atoms): 547 s on 16 vCPUs (AMD EPYC)."]}